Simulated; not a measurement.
{"fragment": "CHC", "formula": "C2H", "face": "Cu(111)", "about": "Part of a network of reactions for the thermal atomic layer deposition of Cu on itself. The slab was cut from the crystal at rev-vdW-DF2's lattice (a = 3.608 Å), and is 6.2 Å thick, with its lowest 50% of atoms held. In rev-vdW-DF2's tests of this slab with Cl, CO and an adatom, a finer k-mesh than the energies' moved an energy of adsorption by up to 0.02 eV (1.4%), a wider cell (where the site was the same) by 0.03 eV (2.2%), and more held layers by 0.04 eV (3.0%), where the percentages are of those energies' mean size.", "method": "Plane-wave PAW DFT. rev-vdW-DF2 made the structures and vibrations, from starts that learned potentials proposed, and r²SCAN+rVV10, optB88-vdW and RPBE are single points on those structures. optB88-vdW is close kin to rev-vdW-DF2, so their agreement shows little, and RPBE has no dispersion, so it binds large fragments too weakly. A star marks what is adsorbed. Each fragment is alone in its cell on a clean face, where a film that grows is crowded and rough. Energies are electronic, with no zero-point energy unless they say so. The slab is Cu64, with its lowest 32 atoms held, in a cell of 0.90 nm² by 22.5 Å, with a dipole correction. Its k-mesh is 2×2 shifted for structures and 4×4 shifted for energies, which are extrapolated from a Gaussian smearing of 0.2 eV. Each energy had a search for lower electronic states. rev-vdW-DF2's also tested for a magnet, and the other methods have spin only where it found one. Free molecules and solids were relaxed in rev-vdW-DF2 too, in cells and meshes of their own, and each method has one cutoff for them and the slab. Atoms count as bonded within 1.22 times the sum of their covalent radii plus 0.1 Å, and hollows of different stacking aren't told apart. Wavenumbers are with the slab held still, so by the reduced mass the stretch of a bond to one of its atoms is too low, by up to about half where that atom is much the lighter.", "search": "The learned potential PET-MAD relaxed 40 starts, which were made by docking it at random sites. It then tried 16 changes to the lowest. Another learned potential relaxed 96 more starts. DFT relaxed 5 of the proposed structures.", "known_errors": ["Against 9 binding energies of H, O and small molecules on Ru, Rh and Ir, derived from measurements, the mean absolute error was 0.33 eV (29% of the mean size) in rev-vdW-DF2, 0.49 (43%) in r²SCAN+rVV10, 0.33 (29%) in optB88-vdW and 0.29 (25%) in RPBE. In rev-vdW-DF2, all of them were too strong. RPBE's error is mostly that of NH₃ and two alkanes, which it binds too weakly or not at all. In rev-vdW-DF2, 7 differences between them of over 0.2 eV (0.61 on average) were 25% off, and 100% had the right sign. So rev-vdW-DF2 missed our pass mark (0.2 eV and 25%, with differences under 50% off and 85% right in sign). Trends between faces are barely tested. No measured case had a halogen, a precursor or a large ligand, or was on Mo or a compound.", "A random 75 early fragments were searched again, about three times as hard and from another seed. In rev-vdW-DF2 that found a state over 0.1 eV lower (3% of a mean formation energy) in 6 of them, by at most 0.8 eV. The larger ones among them had had about 50 to 65 starts on PET-MAD, where later ones have 112."], "formation_energy_eV": {"reaction": "2 CH4(g) → CHC* + 3.5 H2(g)", "rev-vdW-DF2": 3.88, "r²SCAN+rVV10": 3.89, "optB88-vdW": 3.9, "RPBE": 4.56, "range": "0.68 eV, 17% of their mean size (0.02 eV without RPBE)", "signs": "agree"}, "in_rev-vdW-DF2": {"bonded": "C to 3 Cu (×2)", "bonds_to_the_slab_Å": {"C1–Cu(s)": [1.89, 2.1, 2.1], "C2–Cu(s)": [2.15, 2.16, 2.33]}, "own_bonds_Å": {"C1–C2": 1.3, "C2–H3": 1.09}, "bader_charge_e": -0.63, "bader_charges_e": {"C1": -0.39, "C2": -0.37, "H3": 0.14}, "work_function_eV": {"clean": 5.02, "with_it": 4.74}, "d_band_centre_of_the_bonded_atoms_when_clean_eV": -2.44, "largest_move_of_a_slab_atom_Å": 0.14, "wavenumbers_cm-1": "203 208 302 328 405 647 742 1550 3140", "poses_and_their_eV_above_it_on_the_structures_mesh": [["C to 3 Cu (×2)", 0.0], ["C to 3 Cu; C to 2 Cu", 0.03], ["C to 3 Cu; C to 2 Cu", 0.06]], "structure_Å": "C1 0.00 0.00 1.34; C2 1.10 -0.64 1.62; H3 1.67 -0.97 2.48; Cu(s) -1.26 0.73 0.13; Cu(s) 0.05 -1.63 0.02; Cu(s) 1.43 0.77 0.02; Cu(s) 2.60 -1.50 0.05"}, "run_times": ["a search for a fragment's poses with the learned potential PET-MAD (67 atoms): 107 s on 16 vCPUs (AMD EPYC).", "relaxations with a learned potential, and not DFT (67 atoms): 4 s on one shared H100.", "rev-vdW-DF2 relaxation of a slab, 6 runs (64 to 67 atoms): 33 to 200 s each on 16 vCPUs (AMD EPYC, Intel Xeon).", "rev-vdW-DF2 single point on a slab, with a search for lower electronic states, 4 runs (64 to 67 atoms): 61 to 477 s each on 16 vCPUs (AMD EPYC, Intel Xeon).", "r²SCAN+rVV10 single point on a slab, with a search for lower electronic states, 2 runs (64 to 67 atoms): 156 to 507 s each on 16 vCPUs (AMD EPYC, Intel Xeon).", "optB88-vdW single point on a slab, with a search for lower electronic states, 2 runs (64 to 67 atoms): 51 to 68 s each on 16 vCPUs (AMD EPYC).", "RPBE single point on a slab, with a search for lower electronic states, 2 runs (64 to 67 atoms): 42 to 193 s each on 16 vCPUs (AMD EPYC, Intel Xeon).", "rev-vdW-DF2 force constants of an adsorbate by finite differences in the DFT code (67 atoms): 288 s on 16 vCPUs (AMD EPYC)."]}